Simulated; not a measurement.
{"series": "A free film of tetragonal (P4₂/nmc) ZrO2 with (101) faces, 6 layers of cations thick, at its crystal's own lattice, bare, doped with 1 × (1 Si for Zr) in the cell", "what_changes": "the cell, in which a larger one dilutes the dopants", "about": "These values are gathered from the members' own records, and the series may have further members that aren't given here. A pair of members is compared in the methods that have both. The methods disagree on it if two put it in opposite orders, each by more than any stated margin, and it's otherwise too close to tell if one is within that margin. Signs are counted likewise. A percentage is null where the mean size is within the margin. Agreement between methods doesn't show that they're right.", "quantities": [{"quantity": "the segregation energy from the middle to the top layer, in eV for each atom of the first-named dopant", "methods_and_checks": ["Single points, in VASP unless another code is named, on r²SCAN+rVV10 structures that the learned potential PET-MAD searched, at 0 K with static nuclei. One-shot HSE06 is HSE06's energy and levels on r²SCAN+rVV10's orbitals, without self-consistency. Each member is in the lowest form that was found to keep its phase and its dopants' depth, and their sites in those needn't be alike. r²SCAN+rVV10's segregation energies, against 4 estimated from annealed surfaces (Y in ZrO2 and Al2O3, Ca in MgO and Mg in Al2O3): 143% off on average (our mark is 50%), and 3 are too large in size; 4 of 4 have the right sign. This missed our marks. Their trends across dopants, and the solution energies, are unchecked. A search with twice the effort, from another seed, found a lower form, by over 0.05 eV a cell, in 3 of 35 of the dopants' depths that keep their phase. The largest gain was 1.05 eV a cell, or 70% of their mean solution energy."], "members": [{"member": "1×1", "r²SCAN+rVV10": -0.12, "r²SCAN": -0.152, "PBEsol": -0.087, "LDA": -0.005, "one-shot HSE06": -0.214}, {"member": "1×2", "r²SCAN+rVV10": -0.255, "r²SCAN": -0.279, "PBEsol": -0.187, "LDA": -0.104, "one-shot HSE06": -0.304}], "agreement": {"margin": 0.03, "all methods": {"on_each_member's_sign": {"agree": 1, "disagree": 0, "too_close_to_tell": 1}, "on_each_pair's_order": {"agree": 1, "disagree": 0}}, "r²SCAN against r²SCAN+rVV10": {"on_each_member's_sign": {"agree": 2, "disagree": 0}, "on_each_pair's_order": {"agree": 1, "disagree": 0}, "mean_difference": -0.028, "mean_absolute_difference_as_percent_of_the_mean_size": 14.9, "mean_absolute_difference_in_changes_between_members_as_percent_of_their_mean_size": 5.9}, "PBEsol against r²SCAN+rVV10": {"on_each_member's_sign": {"agree": 2, "disagree": 0}, "on_each_pair's_order": {"agree": 1, "disagree": 0}, "mean_difference": 0.0505, "mean_absolute_difference_as_percent_of_the_mean_size": 26.9, "mean_absolute_difference_in_changes_between_members_as_percent_of_their_mean_size": 25.9}, "LDA against r²SCAN+rVV10": {"on_each_member's_sign": {"agree": 1, "disagree": 0, "too_close_to_tell": 1}, "on_each_pair's_order": {"agree": 1, "disagree": 0}, "mean_difference": 0.133, "mean_absolute_difference_as_percent_of_the_mean_size": 70.9, "mean_absolute_difference_in_changes_between_members_as_percent_of_their_mean_size": 26.7}, "one-shot HSE06 against r²SCAN+rVV10": {"on_each_member's_sign": {"agree": 2, "disagree": 0}, "on_each_pair's_order": {"agree": 1, "disagree": 0}, "mean_difference": -0.0715, "mean_absolute_difference_as_percent_of_the_mean_size": 38.1, "mean_absolute_difference_in_changes_between_members_as_percent_of_their_mean_size": 33.3}}}, {"quantity": "the segregation energy from the middle to the second layer, in eV for each atom of the first-named dopant", "methods_and_checks": ["Single points, in VASP unless another code is named, on r²SCAN+rVV10 structures that the learned potential PET-MAD searched, at 0 K with static nuclei. One-shot HSE06 is HSE06's energy and levels on r²SCAN+rVV10's orbitals, without self-consistency. Each member is in the lowest form that was found to keep its phase and its dopants' depth, and their sites in those needn't be alike. r²SCAN+rVV10's segregation energies, against 4 estimated from annealed surfaces (Y in ZrO2 and Al2O3, Ca in MgO and Mg in Al2O3): 143% off on average (our mark is 50%), and 3 are too large in size; 4 of 4 have the right sign. This missed our marks. Their trends across dopants, and the solution energies, are unchecked. A search with twice the effort, from another seed, found a lower form, by over 0.05 eV a cell, in 3 of 35 of the dopants' depths that keep their phase. The largest gain was 1.05 eV a cell, or 70% of their mean solution energy."], "members": [{"member": "1×1", "r²SCAN+rVV10": -0.141, "r²SCAN": -0.175, "PBEsol": -0.151, "LDA": -0.09, "one-shot HSE06": -0.244}, {"member": "1×2", "r²SCAN+rVV10": -0.226, "r²SCAN": -0.271, "PBEsol": -0.231, "LDA": -0.14, "one-shot HSE06": -0.333}], "agreement": {"margin": 0.03, "all methods": {"on_each_member's_sign": {"agree": 2, "disagree": 0}, "on_each_pair's_order": {"agree": 1, "disagree": 0}}, "r²SCAN against r²SCAN+rVV10": {"on_each_member's_sign": {"agree": 2, "disagree": 0}, "on_each_pair's_order": {"agree": 1, "disagree": 0}, "mean_difference": -0.0395, "mean_absolute_difference_as_percent_of_the_mean_size": 21.5, "mean_absolute_difference_in_changes_between_members_as_percent_of_their_mean_size": 12.9}, "PBEsol against r²SCAN+rVV10": {"on_each_member's_sign": {"agree": 2, "disagree": 0}, "on_each_pair's_order": {"agree": 1, "disagree": 0}, "mean_difference": -0.0075, "mean_absolute_difference_as_percent_of_the_mean_size": 4.1, "mean_absolute_difference_in_changes_between_members_as_percent_of_their_mean_size": 5.9}, "LDA against r²SCAN+rVV10": {"on_each_member's_sign": {"agree": 2, "disagree": 0}, "on_each_pair's_order": {"agree": 1, "disagree": 0}, "mean_difference": 0.0685, "mean_absolute_difference_as_percent_of_the_mean_size": 37.3, "mean_absolute_difference_in_changes_between_members_as_percent_of_their_mean_size": 41.2}, "one-shot HSE06 against r²SCAN+rVV10": {"on_each_member's_sign": {"agree": 2, "disagree": 0}, "on_each_pair's_order": {"agree": 1, "disagree": 0}, "mean_difference": -0.105, "mean_absolute_difference_as_percent_of_the_mean_size": 57.2, "mean_absolute_difference_in_changes_between_members_as_percent_of_their_mean_size": 4.7}}}, {"quantity": "the segregation energy from the second to the top layer, in eV for each atom of the first-named dopant", "methods_and_checks": ["Single points, in VASP unless another code is named, on r²SCAN+rVV10 structures that the learned potential PET-MAD searched, at 0 K with static nuclei. One-shot HSE06 is HSE06's energy and levels on r²SCAN+rVV10's orbitals, without self-consistency. Each member is in the lowest form that was found to keep its phase and its dopants' depth, and their sites in those needn't be alike. r²SCAN+rVV10's segregation energies, against 4 estimated from annealed surfaces (Y in ZrO2 and Al2O3, Ca in MgO and Mg in Al2O3): 143% off on average (our mark is 50%), and 3 are too large in size; 4 of 4 have the right sign. This missed our marks. Their trends across dopants, and the solution energies, are unchecked. A search with twice the effort, from another seed, found a lower form, by over 0.05 eV a cell, in 3 of 35 of the dopants' depths that keep their phase. The largest gain was 1.05 eV a cell, or 70% of their mean solution energy."], "members": [{"member": "1×1", "r²SCAN+rVV10": 0.021, "r²SCAN": 0.023, "PBEsol": 0.064, "LDA": 0.085, "one-shot HSE06": 0.031}, {"member": "1×2", "r²SCAN+rVV10": -0.029, "r²SCAN": -0.008, "PBEsol": 0.044, "LDA": 0.036, "one-shot HSE06": 0.029}], "agreement": {"margin": 0.03, "all methods": {"on_each_member's_sign": {"agree": 0, "disagree": 0, "too_close_to_tell": 2}, "on_each_pair's_order": {"agree": 0, "disagree": 0, "too_close_to_tell": 1}}, "r²SCAN against r²SCAN+rVV10": {"on_each_member's_sign": {"agree": 0, "disagree": 0, "too_close_to_tell": 2}, "on_each_pair's_order": {"agree": 1, "disagree": 0}, "mean_difference": 0.0115, "mean_absolute_difference_as_percent_of_the_mean_size": null, "mean_absolute_difference_in_changes_between_members_as_percent_of_their_mean_size": 38.0}, "PBEsol against r²SCAN+rVV10": {"on_each_member's_sign": {"agree": 0, "disagree": 0, "too_close_to_tell": 2}, "on_each_pair's_order": {"agree": 0, "disagree": 0, "too_close_to_tell": 1}, "mean_difference": 0.058, "mean_absolute_difference_as_percent_of_the_mean_size": null, "mean_absolute_difference_in_changes_between_members_as_percent_of_their_mean_size": 60.0}, "LDA against r²SCAN+rVV10": {"on_each_member's_sign": {"agree": 0, "disagree": 0, "too_close_to_tell": 2}, "on_each_pair's_order": {"agree": 1, "disagree": 0}, "mean_difference": 0.0645, "mean_absolute_difference_as_percent_of_the_mean_size": null, "mean_absolute_difference_in_changes_between_members_as_percent_of_their_mean_size": 2.0}, "one-shot HSE06 against r²SCAN+rVV10": {"on_each_member's_sign": {"agree": 0, "disagree": 0, "too_close_to_tell": 2}, "on_each_pair's_order": {"agree": 0, "disagree": 0, "too_close_to_tell": 1}, "mean_difference": 0.034, "mean_absolute_difference_as_percent_of_the_mean_size": null, "mean_absolute_difference_in_changes_between_members_as_percent_of_their_mean_size": 96.0}}}, {"quantity": "the solution energy in the middle, against the dopants' and the host's own compounds, in eV for each atom of the first-named dopant", "methods_and_checks": ["Single points, in VASP unless another code is named, on r²SCAN+rVV10 structures that the learned potential PET-MAD searched, at 0 K with static nuclei. One-shot HSE06 is HSE06's energy and levels on r²SCAN+rVV10's orbitals, without self-consistency. Each member is in the lowest form that was found to keep its phase and its dopants' depth, and their sites in those needn't be alike. r²SCAN+rVV10's segregation energies, against 4 estimated from annealed surfaces (Y in ZrO2 and Al2O3, Ca in MgO and Mg in Al2O3): 143% off on average (our mark is 50%), and 3 are too large in size; 4 of 4 have the right sign. This missed our marks. Their trends across dopants, and the solution energies, are unchecked. A search with twice the effort, from another seed, found a lower form, by over 0.05 eV a cell, in 3 of 35 of the dopants' depths that keep their phase. The largest gain was 1.05 eV a cell, or 70% of their mean solution energy."], "members": [{"member": "1×1", "r²SCAN+rVV10": 0.875, "r²SCAN": 0.965, "PBEsol": 0.791, "LDA": 0.726, "one-shot HSE06": 1.106}, {"member": "1×2", "r²SCAN+rVV10": 0.836, "r²SCAN": 0.918, "PBEsol": 0.788, "LDA": 0.734, "one-shot HSE06": 1.053}], "agreement": {"margin": 0.03, "all methods": {"on_each_member's_sign": {"agree": 2, "disagree": 0}, "on_each_pair's_order": {"agree": 0, "disagree": 0, "too_close_to_tell": 1}}, "r²SCAN against r²SCAN+rVV10": {"on_each_member's_sign": {"agree": 2, "disagree": 0}, "on_each_pair's_order": {"agree": 1, "disagree": 0}, "mean_difference": 0.086, "mean_absolute_difference_as_percent_of_the_mean_size": 10.1, "mean_absolute_difference_in_changes_between_members_as_percent_of_their_mean_size": 20.5}, "PBEsol against r²SCAN+rVV10": {"on_each_member's_sign": {"agree": 2, "disagree": 0}, "on_each_pair's_order": {"agree": 0, "disagree": 0, "too_close_to_tell": 1}, "mean_difference": -0.066, "mean_absolute_difference_as_percent_of_the_mean_size": 7.7, "mean_absolute_difference_in_changes_between_members_as_percent_of_their_mean_size": 92.3}, "LDA against r²SCAN+rVV10": {"on_each_member's_sign": {"agree": 2, "disagree": 0}, "on_each_pair's_order": {"agree": 0, "disagree": 0, "too_close_to_tell": 1}, "mean_difference": -0.126, "mean_absolute_difference_as_percent_of_the_mean_size": 14.7, "mean_absolute_difference_in_changes_between_members_as_percent_of_their_mean_size": 120.5}, "one-shot HSE06 against r²SCAN+rVV10": {"on_each_member's_sign": {"agree": 2, "disagree": 0}, "on_each_pair's_order": {"agree": 1, "disagree": 0}, "mean_difference": 0.224, "mean_absolute_difference_as_percent_of_the_mean_size": 26.2, "mean_absolute_difference_in_changes_between_members_as_percent_of_their_mean_size": 35.9}}}, {"quantity": "the solution energy in the top layer, against the dopants' and the host's own compounds, in eV for each atom of the first-named dopant", "methods_and_checks": ["Single points, in VASP unless another code is named, on r²SCAN+rVV10 structures that the learned potential PET-MAD searched, at 0 K with static nuclei. One-shot HSE06 is HSE06's energy and levels on r²SCAN+rVV10's orbitals, without self-consistency. Each member is in the lowest form that was found to keep its phase and its dopants' depth, and their sites in those needn't be alike. r²SCAN+rVV10's segregation energies, against 4 estimated from annealed surfaces (Y in ZrO2 and Al2O3, Ca in MgO and Mg in Al2O3): 143% off on average (our mark is 50%), and 3 are too large in size; 4 of 4 have the right sign. This missed our marks. Their trends across dopants, and the solution energies, are unchecked. A search with twice the effort, from another seed, found a lower form, by over 0.05 eV a cell, in 3 of 35 of the dopants' depths that keep their phase. The largest gain was 1.05 eV a cell, or 70% of their mean solution energy."], "members": [{"member": "1×1", "r²SCAN+rVV10": 0.755, "r²SCAN": 0.813, "PBEsol": 0.704, "LDA": 0.721, "one-shot HSE06": 0.892}, {"member": "1×2", "r²SCAN+rVV10": 0.582, "r²SCAN": 0.639, "PBEsol": 0.601, "LDA": 0.63, "one-shot HSE06": 0.749}], "agreement": {"margin": 0.03, "all methods": {"on_each_member's_sign": {"agree": 2, "disagree": 0}, "on_each_pair's_order": {"agree": 1, "disagree": 0}}, "r²SCAN against r²SCAN+rVV10": {"on_each_member's_sign": {"agree": 2, "disagree": 0}, "on_each_pair's_order": {"agree": 1, "disagree": 0}, "mean_difference": 0.0575, "mean_absolute_difference_as_percent_of_the_mean_size": 8.6, "mean_absolute_difference_in_changes_between_members_as_percent_of_their_mean_size": 0.6}, "PBEsol against r²SCAN+rVV10": {"on_each_member's_sign": {"agree": 2, "disagree": 0}, "on_each_pair's_order": {"agree": 1, "disagree": 0}, "mean_difference": -0.016, "mean_absolute_difference_as_percent_of_the_mean_size": 5.2, "mean_absolute_difference_in_changes_between_members_as_percent_of_their_mean_size": 40.5}, "LDA against r²SCAN+rVV10": {"on_each_member's_sign": {"agree": 2, "disagree": 0}, "on_each_pair's_order": {"agree": 1, "disagree": 0}, "mean_difference": 0.007, "mean_absolute_difference_as_percent_of_the_mean_size": 6.1, "mean_absolute_difference_in_changes_between_members_as_percent_of_their_mean_size": 47.4}, "one-shot HSE06 against r²SCAN+rVV10": {"on_each_member's_sign": {"agree": 2, "disagree": 0}, "on_each_pair's_order": {"agree": 1, "disagree": 0}, "mean_difference": 0.152, "mean_absolute_difference_as_percent_of_the_mean_size": 22.7, "mean_absolute_difference_in_changes_between_members_as_percent_of_their_mean_size": 17.3}}}, {"quantity": "the change in the top's vacuum level over the bottom's, with the dopants in the top layer, in eV", "methods_and_checks": ["Single points, in VASP unless another code is named, on r²SCAN+rVV10 structures that the learned potential PET-MAD searched, at 0 K with static nuclei. One-shot HSE06 is HSE06's energy and levels on r²SCAN+rVV10's orbitals, without self-consistency. Each member is in the lowest form that was found to keep its phase and its dopants' depth, and their sites in those needn't be alike. It hasn't been checked against measurements. A search with twice the effort, from another seed, found a lower form, by over 0.05 eV a cell, in 3 of 35 of the dopants' depths that keep their phase. The largest gain was 1.05 eV a cell, or 70% of their mean solution energy. A doped film often has several nearly tied forms, and which is lowest can change the vacuum's step by 1 eV, or as much as its whole size."], "members": [{"member": "1×1", "r²SCAN+rVV10": 0.8, "r²SCAN": 0.81, "PBEsol": 0.71, "LDA": 0.72}, {"member": "1×2", "r²SCAN+rVV10": 0.44, "r²SCAN": 0.44, "PBEsol": 0.4, "LDA": 0.4}], "agreement": {"margin": 0.05, "all methods": {"on_each_member's_sign": {"agree": 2, "disagree": 0}, "on_each_pair's_order": {"agree": 1, "disagree": 0}}, "r²SCAN against r²SCAN+rVV10": {"on_each_member's_sign": {"agree": 2, "disagree": 0}, "on_each_pair's_order": {"agree": 1, "disagree": 0}, "mean_difference": 0.005, "mean_absolute_difference_as_percent_of_the_mean_size": 0.8, "mean_absolute_difference_in_changes_between_members_as_percent_of_their_mean_size": 2.8}, "PBEsol against r²SCAN+rVV10": {"on_each_member's_sign": {"agree": 2, "disagree": 0}, "on_each_pair's_order": {"agree": 1, "disagree": 0}, "mean_difference": -0.065, "mean_absolute_difference_as_percent_of_the_mean_size": 10.5, "mean_absolute_difference_in_changes_between_members_as_percent_of_their_mean_size": 13.9}, "LDA against r²SCAN+rVV10": {"on_each_member's_sign": {"agree": 2, "disagree": 0}, "on_each_pair's_order": {"agree": 1, "disagree": 0}, "mean_difference": -0.06, "mean_absolute_difference_as_percent_of_the_mean_size": 9.7, "mean_absolute_difference_in_changes_between_members_as_percent_of_their_mean_size": 11.1}}}]}